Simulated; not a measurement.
{"step": "CH3NH2* → CH3* + NH2*", "face": "hexagonal MoSi₂(10-11)", "about": "Part of a network of reactions for the thermal atomic layer deposition of MoSi2 on itself. The slab was cut from the crystal at rev-vdW-DF2's lattice (a = 4.612, c = 6.600 Å), and is 6.8 Å thick, with its lowest 45% of atoms held and Si outermost. In rev-vdW-DF2 it had the lowest surface energy, by only 0.7%, of 24 endings of 6 low-index faces that aren't polar, each in its smallest cell, at chemical potentials midway between those of the film's equilibria with its two neighbouring solids. In rev-vdW-DF2's tests of this slab with Cl, CO and an adatom, a finer k-mesh than the energies' moved an energy of adsorption by up to 0.02 eV (1.5%), a wider cell (where the site was the same) by 0.02 eV (1.3%), and more held layers by 0.03 eV (2.0%), where the percentages are of those energies' mean size. The solid MoSi2 of a cycle's reactions is the usual form, against which this one's static energy is +0.028 eV an atom in rev-vdW-DF2. The film is taken to be this form of the crystal, though it may grow in another, or be amorphous.", "method": "Plane-wave PAW DFT in our DFT code. rev-vdW-DF2 made the structures and vibrations, from starts that learned potentials proposed, and r²SCAN+rVV10, optB88-vdW and RPBE are single points on those structures. optB88-vdW is close kin to rev-vdW-DF2, so their agreement shows little, and RPBE has no dispersion, so it binds large fragments too weakly. A star marks what is adsorbed. Each fragment is alone in its cell on a clean face, where a film that grows is crowded and rough. Energies are electronic, with no zero-point energy unless they say so. The slab is Mo18Si42, with its lowest 27 atoms held, in a cell of 1.07 nm² by 22.5 Å, with a dipole correction. Its k-mesh is 2×2 shifted for structures and 3×3 for energies, which are extrapolated from a Gaussian smearing of 0.2 eV. Each energy had a search for lower electronic states. rev-vdW-DF2's also tested for a magnet, and the other methods have spin only where it found one. Wavenumbers are with the slab held still, so by the reduced mass the stretch of a bond to one of its atoms is too low, by up to about half where that atom is much the lighter. Reactants and products are each at their lowest found, and apart, from runs that aren't among those timed here. Free molecules and solids were relaxed in rev-vdW-DF2 too, in cells and meshes of their own, and each method has one cutoff for them and the slab. Atoms count as bonded within 1.22 times the sum of their covalent radii plus 0.1 Å, and hollows of different stacking aren't told apart.", "search": "The learned potential PET-MAD began 18 scans and 40 guesses with the bonds half made, and refined the lowest, which it also tried at 24 other places. Another learned potential climbed from 32 copies of the lowest tops. DFT tried 4 of the lowest paths, and a lower one may exist. Moves between sites and conformers are taken to be faster than the step. One calculator jumped between all these structures, which is the likely cause of any warning on its trajectory's energy.", "known_errors": ["Against 15 barriers of small molecules on Ru, Rh, Ir and NiAl, derived from measurements (three are those of functionals that match molecular beams, one of them RPBE), the mean absolute error was 0.41 eV (46% of the mean size) in rev-vdW-DF2, 0.50 (55%) in r²SCAN+rVV10, 0.35 (39%) in optB88-vdW and 0.16 (18%) in RPBE. On average rev-vdW-DF2 put the 7 from the gas 0.56 eV (77%) too low, the 5 splittings on the surface 0.29 eV (31%) too low and the 3 recombinations 0.28 eV (22%) too high. In rev-vdW-DF2, 29 differences between them of over 0.2 eV (0.87 on average) were 58% off, and 86% had the right sign. So rev-vdW-DF2 missed our pass mark (0.2 eV and 25%, with differences under 50% off and 85% right in sign). RPBE met it. Trends between faces are barely tested. No measured case had a halogen, a precursor or a large ligand, or was on Mo or a silicide.", "A random 162 steps were searched again on PET-MAD alone, about three times as hard and from another seed. In rev-vdW-DF2 its top was over 0.1 eV lower (about 14% of a typical barrier) in 24, and that much higher in 11. Only 10 of the lower ones were converged saddles that lead to the products, and those were at most 0.5 eV lower.", "As a test of the program alone, VASP made r²SCAN+rVV10 single points on the same structures for 1099 steps of smaller fragments without spin. Its barriers differed from our DFT code's by a mean 0.004 eV (0.6% of their mean size), and by at most 0.03."], "outcome": "The top is a saddle that was converged on DFT's forces, with a negative curvature along its mode. DFT relaxations from its two sides gave the structures before and after it. Those could stop at 0.05 eV/Å, so either may be a shelf and no true minimum.", "top_above_the_reactants_eV": {"rev-vdW-DF2": 2.11, "r²SCAN+rVV10": 2.23, "optB88-vdW": 2.07, "RPBE": 2.24, "range": "0.17 eV, 8% of their mean size (0.16 eV without RPBE)"}, "top_above_the_free_molecule_eV": {"rev-vdW-DF2": 0.82, "r²SCAN+rVV10": 0.78, "optB88-vdW": 0.81, "RPBE": 1.6, "range": "0.82 eV, 82% of their mean size (0.04 eV without RPBE)", "signs": "agree"}, "reaction_energy_eV": {"rev-vdW-DF2": -1.01, "r²SCAN+rVV10": -1.21, "optB88-vdW": -1.05, "RPBE": -0.93, "range": "0.28 eV, 27% of their mean size (0.20 eV without RPBE)", "signs": "agree"}, "rates": {"about": "By transition-state theory, at kT/h over the highest in free energy of the top and the two sides, with no tunnelling, diffusion or count of equivalent paths. Where two fragments meet, a constant is per site, and is to be multiplied by both coverages. The adsorbate's atoms vibrate harmonically on a rigid slab, with imaginary modes and those under 50 cm⁻¹ raised to that, which understates the entropy of what is loosely bound.", "°C": [200, 300, 400], "forward": {"rev-vdW-DF2_zero_point_change_to_the_top_eV": -0.15, "rev-vdW-DF2_prefactor_over_the_top_at_300_°C_per_s": "3.4e+12", "log10_rate_constant_per_s": {"rev-vdW-DF2": [-8.3, -4.6, -2.0], "r²SCAN+rVV10": [-9.6, -5.7, -2.9], "optB88-vdW": [-8.0, -4.3, -1.8], "RPBE": [-9.8, -5.8, -3.0], "range": [1.8, 1.5, 1.2], "range_without_RPBE": [1.6, 1.4, 1.1]}}, "backward": {"rev-vdW-DF2_zero_point_change_to_the_top_eV": -0.04, "rev-vdW-DF2_prefactor_over_the_top_at_300_°C_per_s": "4.5e+12", "log10_rate_constant_per_s": {"rev-vdW-DF2": [-20.1, -14.4, -10.3], "r²SCAN+rVV10": [-23.6, -17.2, -12.7], "optB88-vdW": [-20.2, -14.4, -10.3], "RPBE": [-20.7, -14.8, -10.7], "range": [3.5, 2.8, 2.4], "range_without_RPBE": [3.5, 2.8, 2.4]}}, "from_the_gas": {"about": "Of an ideal gas that is trapped at every collision, and then either leaves or takes this step, on 15 sites a nm².", "collisions_per_site_and_s_at_10_Pa": [14000.0, 13000.0, 12000.0], "log10_chance_per_collision": {"rev-vdW-DF2": [-12.7, -11.1, -10.0], "r²SCAN+rVV10": [-12.3, -10.8, -9.8], "optB88-vdW": [-12.6, -11.0, -9.9], "RPBE": [-21.1, -18.0, -15.9], "range": [8.8, 7.2, 6.1], "range_without_RPBE": [0.4, 0.3, 0.2]}}}, "in_rev-vdW-DF2": {"apart": {"CH3NH2*": "N to 1 Si", "CH3*": "C to 1 Si", "NH2*": "N to 1 Mo and 1 Si"}, "along_the_path": {"before": {"eV_against_the_top_on_the_structures_mesh": -2.11, "parting_C1–N5_Å": 1.49, "bonded": "N to 1 Si"}, "top": {"eV_against_the_top_on_the_structures_mesh": 0.0, "parting_C1–N5_Å": 2.11, "bonded": "N to 1 Si"}, "after": {"eV_against_the_top_on_the_structures_mesh": -2.29, "parting_C1–N5_Å": 3.82, "bonded": "C to 1 Si; H to 1 Mo; N to 1 Si"}}, "at_the_top": {"bonds_to_the_slab_Å": {"N5–Si(s)": [1.86]}, "own_bonds_Å": {"C1–H2": 1.1, "C1–H3": 1.08, "C1–H4": 1.1, "N5–H6": 1.03, "N5–H7": 1.03}, "bader_charge_e": -0.4, "bader_charges_e": {"C1": -0.09, "H2": 0.04, "H3": 0.1, "H4": 0.08, "N5": -1.26, "H6": 0.37, "H7": 0.37}, "work_function_eV": {"clean": 5.07, "with_it": 4.25}, "largest_move_of_a_slab_atom_Å": 0.32, "wavenumbers_cm-1": "569i 122 165 226 240 355 464 518 711 769 810 895 947 1294 1394 1478 2832 3054 3174 3321 3425", "structure_Å": "C1 0.00 0.00 1.45; H2 -0.07 0.98 0.95; H3 0.20 -0.95 0.96; H4 -0.39 0.00 2.47; N5 2.07 0.38 1.40; H6 2.59 -0.28 1.97; H7 2.20 1.33 1.77; Si(s) 2.32 0.24 -0.45"}}, "notes": ["No barrier was sought between the gas and its adsorbed state."], "run_times": ["a search for a fragment's poses with the learned potential PET-MAD (67 atoms): 195 s on 16 vCPUs (AMD EPYC).", "a search for a step's saddles with the learned potential PET-MAD (67 atoms): 885 s on 16 vCPUs (AMD EPYC).", "rev-vdW-DF2 search for a saddle and its ends in our DFT code, with the learned potential PET-MAD choosing the steps, 2 runs (67 atoms): 400 to 467 s each on 16 vCPUs (AMD EPYC, Intel Xeon).", "rev-vdW-DF2 relaxation of a slab in our DFT code (60 atoms): 35 s on 16 vCPUs (Intel Xeon).", "rev-vdW-DF2 single point on a slab in our DFT code, with a search for lower electronic states, 3 runs (60 to 67 atoms): 17 to 202 s each on 16 vCPUs (AMD EPYC).", "r²SCAN+rVV10 single point on a slab in our DFT code, with a search for lower electronic states, 2 runs (60 to 67 atoms): 61 to 172 s each on 16 vCPUs (AMD EPYC, Intel Xeon).", "optB88-vdW single point on a slab in our DFT code, with a search for lower electronic states, 2 runs (60 to 67 atoms): 28 to 101 s each on 16 vCPUs (AMD EPYC, Intel Xeon).", "RPBE single point on a slab in our DFT code, with a search for lower electronic states, 2 runs (60 to 67 atoms): 34 to 37 s each on 16 vCPUs (AMD EPYC, Intel Xeon).", "searches for saddles and their ends with a learned potential, and not DFT (67 atoms): 39 s on one shared H100.", "rev-vdW-DF2 force constants of an adsorbate by finite differences in our DFT code, 2 runs (67 atoms): 152 to 194 s each on 16 vCPUs (AMD EPYC)."]}